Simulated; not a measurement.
{"formula": "Y3ScAs4", "space_group": "Cmmm", "property": "optical response and colour of a metal", "method": {"name": "r²SCAN", "program": "dft", "known_error": "In our tests on 21 metals, its reflectance near 633 nm missed the measured one by 4 percentage points in the median, but by 19 to 28 in copper, TiN and AuAl₂, and in an earlier test by 38 in VN."}, "notes": ["The spectrum is that of independent particles, without local fields or spin–orbit coupling. The free electrons' damping isn't calculated, but taken as 0.1 eV. The transitions between bands are smeared by 0.1 eV, and their lifetimes, which would smooth peaks and dips, are left out.", "A reflectance is a flat surface's at normal incidence, and the colour is that of its mirror reflection in daylight. They and ε are means over polarisations. The film is free-standing and has that mean ε, and the sunlight is AM1.5G. The sphere is far smaller than the wavelength, and a value for a range is a mean over photon energy.", "The lowest plasmon is taken as the first energy at which ε₁ rises through zero with an ε₂ under 2, or under 5 if that zero is sharp. The strongest peak of energy loss can lie far higher. Over 8 eV ε₁ often grazes zero, so the plasmon can be many eV wide, and another zero could have counted. Its energy hasn't been tested against measurement."], "structure": {"cell": {"a": 8.118, "b": 11.484, "c": 4.063}, "sites": [["Y", "2a", 0, 0, 0], ["Y", "4f", 0.25, 0.25, 0.5], ["Sc", "2b", 0.5, 0, 0], ["As", "4h", 0.2597, 0, 0.5], ["As", "4i", 0, 0.2548, 0]], "relaxed_in": "r²SCAN", "starting_structure": "a calculated one from the Alexandria database"}, "values": {"unscreened_plasma_energy_of_free_electrons_eV": 1.91, "polarisation_of_plasmon_and_onset": "none, as they are those of the mean ε", "lowest_plasmon_eV": 16.38, "interband_onset_eV": null, "reflectance_percent": {"450 nm": 37, "550 nm": 38, "633 nm": 39, "650 nm": 39}, "permittivity_at_633_nm": {"ε1": 8.8, "ε2": 11}, "interband_ε2": {"0.5 eV": 1.5, "0.75 eV": 0.26, "1 eV": 4.2, "1.25 eV": 12, "1.5 eV": 14, "2 eV": 11, "3 eV": 10, "5 eV": 8.5}, "colour_CIELAB": {"L*": 68, "a*": 0, "b*": 1, "C*": 1}, "sunlight_absorbed_by_an_opaque_piece_percent": 61, "daylight_through_a_10_nm_film_percent": 37, "width_of_hyperbolic_range_eV": 0.0, "absorption_of_a_small_sphere_in_water_um2_per_um3": {"400 to 700 nm": 12, "700 to 1350 nm": 3.7}, "mean_interband_ε2_from_800_to_2500_nm": 6.4}, "ground_state": {"method": "r²SCAN", "program": "dft", "energy_above_hull_meV_per_atom": 20, "magnetic_order": "none"}, "notes_on_the_results": {"notes": ["The free electrons' plasma energy is 1.91 eV (1.9 along a, 2.0 along b and 1.9 along c). The mean ε₁ first rises through zero at 0.52 eV, but with an ε₂ of 3.8 that is too damped to count as a plasmon. With such a loss a zero counts only if its width is under a fifth of its energy, and this one's width is 0.11 eV, which depends on the assumed damping. The lowest zero that is sharp, or has little loss, is the plasmon at 16.38 eV.", "Up to 8 eV, the mean ε₂ of the transitions between bands has a local peak of 15 at 1.4 eV. It is already over 1 at 0.3 eV, the lowest energy that is looked at, so no onset is given. But it falls under 1 higher up. Counting only energies below 5 eV, it stays there longest from 0.55 eV, and that stretch ends at 0.87 eV. A clear window, in which it stays under 1 just above the plasmon, is looked for only where the plasmon lies under 5 eV.", "The absorption of a small sphere of it in water has no strong, clear peak between 0.5 and 5 eV, but rises to 45 μm² per μm³ by 5 eV. The sphere's plasmon needs ε₁ near −3.5 and a small ε₂.", "From 5.75 eV to 5.82 eV, ε₁ is negative for one polarisation and positive for another. But to count as hyperbolic it has to be larger in size than ε₂ in both, and no such range is 0.05 eV wide. Within that stretch it comes nearest at 5.77 eV, where ε is 0.32 + 8.8i along a, −0.33 + 11i along b and 0.15 + 8.2i along c."]}, "run_times": {"this_property": ["r²SCAN single point with independent-particle optics (8 atoms, 324 k-points, 128 bands, k·p interpolation between the k-points): 2.7 min on 4 vCPUs (AMD EPYC)."]}}